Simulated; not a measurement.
{"formula": "K3P6N11", "space_group": "P4_132", "property": "point defect", "of": {"defect": "interstitial Cu"}, "method": {"name": "DD-RSH-CAM supercell at one k-point, with the atoms held where r²SCAN left them after a search in PBEsol, and corrected for its size", "program": "VASP 6.6.1, with our DFT code for the band gap and the permittivities, and pydefect 0.10.1 for the correction", "known_error": "Only four levels of V to Ni in semiconductors were checked, which were 0.5 eV from measured ones on average and up to 1.2."}, "notes": ["VASP then ran DD-RSH-CAM on three of the defect's structures and on the perfect cell, with the atoms held. Those are the states that were stable in r²SCAN or might become so, with any other spin that lay lowest in PBEsol but that neither of the two could hold, and the hybrid hasn't tested any other charge. The valence-band top is the perfect cell's highest level, moved by r²SCAN's step from its k-point to the true top, and the gap of 6.9 eV is DD-RSH-CAM's by our DFT code. DD-RSH-CAM's share of exact exchange falls from 100% at short range to 31% at long range, which is the inverse of the crystal's electronic permittivity, and is half way between at 0.4 Å.", "Only its likeliest places were calculated, so a lower one may have been missed. Only the nearest neighbours are listed, so longer bonds may be left out.", "The remaining notes are on the crystal's structure and ground state.", "The gap in r²SCAN is typically 20 to 30% too narrow, by our tests."], "structure": {"cell": {"a": 10.409}, "sites": [["K", "4a", 0.375, 0.375, 0.375], ["K", "8c", 0.7506, 0.7506, 0.7506], ["P", "24e", 0.0334, 0.8221, 0.5516], ["N", "8c", 0.2037, 0.2037, 0.2037], ["N", "12d", 0.125, 0.1976, 0.4476], ["N", "24e", 0.0139, 0.3556, 0.2791]], "relaxed_in": "r²SCAN", "starting_structure": "a calculated one from the Materials Project"}, "values": {"host_band_gap_eV": 6.95, "stable_charges": [1, -1], "transition_levels": [{"charges": "+1/-1", "above_valence_band_eV": 5.0, "below_conduction_band_eV": 1.94}]}, "ground_state": {"method": "r²SCAN", "program": "our DFT code", "energy_above_hull_meV_per_atom": 0, "magnetic_order": "none"}, "notes_on_the_results": {"notes": ["Charges from +3 to −1 were calculated, in a supercell of 80 atoms whose images lie 10.4 Å apart. There, at one mean-value k-point, away from Γ, VASP relaxed 13 defect structures with PBEsol, and then, with r²SCAN, the best at each charge that the defect held. A relaxation stops, often at its first step in the second functional, once it is predicted to gain under 4 meV more in the first or 8 meV in the second, and that gain is counted. One that runs out of steps may have up to 50 meV left. The size correction (after Kumagai and Oba) uses a static permittivity of 8.5.", "As the Fermi level rises through the gap, the defect's charge goes from +1 to −1. (+1/−1) lies 5.00 eV above the valence-band top and 1.94 eV below the conduction-band bottom. It takes more than one electron at once (negative U), and there the charge 0 lies 0.44 eV higher.", "Counting from the valence-band top, the study from r²SCAN's energies, in HSE06's gap of 5.4 eV, has (+1/−1) at 3.69 eV. That puts (+1/−1) 1.71 eV below HSE06's conduction-band bottom.", "At a charge of +1, it has 2 N at 1.81 Å, and 2 K atoms have moved 0.7 Å away from it. At a charge of −1, it has 2 N at 1.84 to 2.09 Å and 1 P at 2.07 Å, and one P atom has moved 0.9 Å towards it.", "Where Cu has a partly filled d or f shell, its levels are less sure, since its structures and spins come from semilocal functionals, and a hybrid too can misplace such a shell. At a charge of −1, besides the usual starting structures, one of the structures began with this Cu in the void that it takes at a charge of +1, and one in another void that was used for the positive charges. In r²SCAN the best structure at −1 came from such a starting structure. Each new best structure was then relaxed at the charges beside its own too, and gave nothing clearly lower there. At −1, r²SCAN relaxed more than one structure, and the first was kept unless another lay over 0.05 eV lower, both with and without the size correction."]}, "run_times": {"this_property": ["Our DFT code, r²SCAN DFPT permittivity and Born charges with their ground state (80 atoms, 3×3×3 k-mesh, further k-points of its own for the field's response): 56 s on 16 vCPUs (AMD EPYC).", "Our DFT code, RPA@r²SCAN dielectric matrix at one q-point with its ground state (80 atoms, 1 k-point, 4,705 empty bands, 100 eV screening cutoff): 27 min on 16 vCPUs (Intel Xeon).", "Our DFT code, DD-RSH-CAM single point (80 atoms, 4 k-points): 2.5 min on 32 vCPUs (AMD EPYC).", "Our DFT code, r²SCAN single point (80 atoms, 3×3×3 k-mesh): 14 s on 16 vCPUs (Intel Xeon).", "Our DFT code, HSE06 single point (80 atoms, 4 k-points): 1.7 min on 32 vCPUs (Intel Xeon).", "Our DFT code, r²SCAN single point with band energies (80 atoms, 3×3×3 k-mesh, bands at 4 k-points): 13 s on 16 vCPUs (AMD EPYC).", "Our DFT code, r²SCAN DFPT Γ-point phonons, permittivity and Born charges with their ground state (80 atoms, 3×3×3 k-mesh, further k-points of its own for the field's response): 4.7 min on 16 vCPUs (AMD EPYC).", "pydefect, finite-size charge corrections, 15 runs: 2 to 3 s each on 4 vCPUs, summing to 37 s.", "Its runs, timed or not, include those on the perfect crystal, and the semilocal search for the defect's structures."]}}